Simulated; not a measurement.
{"formula": "HoCoSn", "space_group": "Pnma", "property": "Bader charges", "method": {"name": "r²SCAN, with Bader's analysis of the density", "program": "our DFT code", "known_error": "In our tests on ten compounds of lanthanides with 4f in the core, our DFT code's charge on the lanthanide was 0.03 to 0.08 e higher than VASP's, and no other element's differed by more."}, "notes": ["A Bader charge is not an oxidation state: in a salt it's usually smaller, and in an alloy it also counts how the atoms share the space.", "Our own script averages the atoms' charges, and gives any maximum of the density on a bond between two like atoms of a non-metal or metalloid to those atoms.", "Electrons between the atoms, as in an electride, count as an atom's unless the density has a maximum there.", "The values leave out spin–orbit coupling.", "The remaining notes are on the crystal's structure and ground state.", "Ho is calculated as trivalent, with its 4f electrons held in the core, so their moment and levels are left out. Its PAW file is pslibrary's, regenerated with an added f projector that was set by agreement with VASP.", "r²SCAN puts the magnetic metals Cr, Fe and Co too low in energy beside many of their compounds, so one that has been made can seem unstable, most of all where that element is among its competing phases.", "A non-collinear magnetic order, of which none was calculated, may be lower.", "The ground state's values with spin–orbit coupling are our DFT code's without it, plus the changes that VASP finds in r²SCAN, since our DFT code can't add it with our PAW files that hold 4f electrons in the core.", "r²SCAN can give a metal moments that are too large, or that the real one lacks, and can choose the wrong order."], "caution": "The crystal's structure or ground state is in some doubt; see the notes after the results.", "structure": {"cell": {"a": 7.291, "b": 4.57, "c": 7.428}, "sites": [["Ho", "4c", 0.0234, 0.25, 0.2128], ["Co", "4c", 0.3424, 0.25, 0.9338], ["Sn", "4c", 0.2096, 0.25, 0.6024]], "relaxed_in": "r²SCAN", "starting_structure": "a calculated one from the Materials Project"}, "values": {"mean_charges_e": {"Ho": 1.49, "Co": -0.58, "Sn": -0.9}, "mean_basin_volumes_Å3": {"Ho": 17.3, "Co": 17.6, "Sn": 27.0}}, "ground_state": {"method": "r²SCAN", "program": "our DFT code", "energy_above_hull_meV_per_atom": 39, "magnetic_order_without_4f_moments": "antiferromagnetic"}, "notes_on_the_results": {"notes": ["The remaining notes are on the crystal's structure and ground state.", "Learned potentials relaxed some other structures of this formula and put them higher, and DFT didn't calculate them, so one may still be lower."]}, "run_times": {"this_property": ["Our DFT code, r²SCAN single point with Bader charges (12 atoms, 350 k-points, spin-polarised): 70 s on 16 vCPUs (AMD EPYC)."]}}